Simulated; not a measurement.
{"formula": "Sr3Pd7In2", "space_group": "R-3m", "property": "relaxed structure and formation energy", "method": {"name": "r²SCAN", "program": "dft", "known_error": "On alloys and other crystals with few anions or none in our tests, it missed measured formation enthalpies by 0.05 eV per atom and volumes by 1.5% on average. Its competing phases and elements may have used any of our builds. Put on one zero, their energies agreed within 0.13 meV per atom in nine of ten, but about one magnetic run in fifty ended in another state."}, "notes": ["A learned potential took the relaxation's first steps, and DFT finished it. No distortion of lower symmetry was looked for, except any that an order of spins or orbitals brings, so the crystal may be unstable against one.", "The hull is built from a list of measured and predicted phases of these elements, in the same method. Most of those were relaxed by a learned potential and then loosely by DFT, which in a few left the potential's cell as it was.", "In our tests the cohesive energies of 22 transition metals missed by 0.4 eV per atom on average, and a compound carries its elements' errors in proportion.", "The states at the Fermi level are averaged over about 0.1 eV.", "A label such as Sr1 counts that element's sites, in the structure's order.", "The formation energy is relative to fcc Sr (ferromagnetic in r²SCAN, unlike the real metal; the moments lower that metal by about 8 meV per Sr atom), fcc Pd (ferromagnetic in r²SCAN, unlike the real metal; the moments lower that metal by about 10 meV per Pd atom) and tetragonal In.", "Our list of phases has no other structure of this formula, so none was compared."], "values": {"formation_energy_eV_per_atom": -0.659, "energy_above_hull_meV_per_atom": 31, "cohesive_energy_eV_per_atom": 3.9, "band_gap_eV": 0.0, "states_at_fermi_level_per_eV_per_atom": 0.4, "unenhanced_sommerfeld_coefficient_mJ_per_K2_per_mol_of_atoms": 0.94, "density_g_per_cm3": 8.25, "volume_Å3_per_atom": 20.75, "magnetic_order": "none", "dimensions_of_bonding": 3, "is_polar": false, "nearest_neighbours_Å": {"Pd–In": 2.7, "Pd–Pd": 2.76, "Sr–Pd": 3.25, "Sr–In": 3.32}, "neighbours": {"Sr1": "6 In at 3.32 Å, 12 Pd at 3.58 Å and 2 Sr at 3.66 Å", "Sr2": "12 Pd (6 at 3.25, 3 at 3.35 and 3 at 3.39 Å) and 4 Sr (3 at 3.60 and 1 at 3.66 Å)", "Pd1": "6 Pd at 2.76 Å and 6 Sr at 3.39 Å [icosahedron]", "Pd2": "2 In at 2.70 and 2.72 Å, 5 Pd (1 at 2.76, 2 at 2.86 and 2 at 2.89 Å) and 5 Sr (2 at 3.25, 1 at 3.35 and 2 at 3.58 Å) [icosahedron]", "In": "6 Pd (3 at 2.70 and 3 at 2.72 Å), 3 Sr at 3.32 Å and 3 In at 3.32 Å"}, "lowest_mixture_of_other_formulas": [{"formula": "SrPd2", "space_group": "Fd-3m", "share_of_atoms": 0.5, "formation_energy_eV_per_atom": -0.661, "structure_is_from": "the Materials Project"}, {"formula": "SrPd3In2", "space_group": "P6mm", "share_of_atoms": 0.5, "formation_energy_eV_per_atom": -0.719, "structure_is_from": "our own calculations"}], "energy_above_that_mixture_meV_per_atom": 31}, "structure": {"cell": {"a": 5.744, "c": 26.147}, "sites": [["Sr", "3a", 0, 0, 0], ["Sr", "6c", 0, 0, 0.1401], ["Pd", "3b", 0, 0, 0.5], ["Pd", "18h", 0.1657, 0.8343, 0.4153], ["In", "6c", 0, 0, 0.3325]], "relaxed_in": "r²SCAN", "before_relaxation": {"source": "a calculated one from the Alexandria database", "space_group": "R-3m", "cell": {"a": 5.794, "c": 26.407}, "sites": [["Sr", "3a", 0, 0, 0], ["Sr", "6c", 0, 0, 0.1399], ["Pd", "3b", 0, 0, 0.5], ["Pd", "18h", 0.1661, 0.8339, 0.4155], ["In", "6c", 0, 0, 0.3327]]}}, "notes_on_the_results": {"notes": ["The relaxed crystal is itself among the listed phases, one from Alexandria.", "No lower state came from starting with parallel spins."]}, "run_times": {"relaxation_and_ground_state": ["The learned potential PET-MAD, first guess at the structure, which DFT may not use (12 atoms): 13 s on 4 vCPUs (AMD EPYC).", "r²SCAN single point, 5 runs (12 atoms): from 15 s (196 k-points, light settings) to 43 s (392 k-points) on 4 vCPUs (Intel Xeon), summing to 2.5 min.", "r²SCAN relaxation (12 atoms, 196 k-points, 5 steps): 7 s on 16 vCPUs (AMD EPYC).", "r²SCAN single point with band energies (12 atoms, 196 k-points, bands at 98 k-points): 9 s on 16 vCPUs (AMD EPYC).", "Together these used 15 vCPU-minutes."]}}